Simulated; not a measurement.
{"formula": "AgTi4Se8", "space_group": "R-3m", "property": "band gap", "method": {"name": "HSE06, without phonons or spin–orbit coupling", "program": "dft", "known_error": "In our tests HSE06 left no gap in two magnets that are measured to have one of about 1 eV or more."}, "notes": ["The calculation keeps the crystal's symmetry, so it could miss a gap that needs orbitals or charges to order, or atoms to pair."], "caution": "The crystal's structure or ground state is in some doubt; see the notes after the results.", "structure": {"cell": {"a": 7.163, "c": 20.634}, "sites": [["Ag", "3a", 0, 0, 0], ["Ti", "3b", 0, 0, 0.5], ["Ti", "9d", 0.5, 0, 0.5], ["Se", "6c", 0, 0, 0.2402], ["Se", "18h", 0.1661, 0.8339, 0.5738]], "relaxed_in": "r²SCAN", "starting_structure": "a calculated one from the Alexandria database"}, "values": {"band_gap_eV": 0.0, "sizes_of_the_largest_moments_within_atomic_spheres_μB": {"Ti": 0.28}}, "ground_state": {"method": "r²SCAN", "program": "dft", "energy_above_hull_meV_per_atom": 36, "band_gap_eV": 0.0, "magnetic_order": "ferromagnetic", "kind_of_order_is_decided_in_this_method": false}, "notes_on_the_results": {"notes": ["It isn't counted as a half-metal in HSE06: the minority spin has a gap of 0.23 eV, but the Fermi level lies at or beyond its upper edge.", "The remaining notes are on the crystal's structure and ground state.", "The magnetic order is undecided, since the lowest states are too close to rank with confidence. DFT often gives a metal weak moments that the real one lacks, so this one's may not be real."]}, "run_times": {"this_property": ["HSE06 single point with band energies (13 atoms, 4×4×4 k-mesh, bands at 6 k-points, spin-polarised): 3.1 min on 16 vCPUs (AMD EPYC).", "HSE06 single point with band energies (13 atoms, 4×4×4 k-mesh, bands at 6 k-points, spin-polarised): 2.9 min on 32 vCPUs (AMD EPYC).", "PBEsol+U single point, 6 runs (13 atoms, 2×2×2 k-mesh, spin-polarised): 22 s to 1.8 min each on 4 vCPUs (AMD EPYC), summing to 5.2 min.", "PBEsol+U search for the lowest filling of the orbitals (13 atoms, 2×2×2 k-mesh, spin-polarised, light settings): 4.1 min on 4 vCPUs (AMD EPYC).", "PBEsol+U single point (13 atoms, 2×2×2 k-mesh, spin-polarised): 8 s on 4 vCPUs (AMD EPYC).", "Together these used 3.0 vCPU-hours."]}}